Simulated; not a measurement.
{"formula": "CuInW2O8", "space_group": "C2/c", "property": "point defect", "of": {"defect": "W vacancy"}, "method": {"name": "HSE06 supercell at one k-point, with the atoms held where r²SCAN left them after a search in PBEsol, and corrected for its size", "program": "VASP 6.6.1, with our DFT code for the band gap and the permittivities, and pydefect 0.10.1 for the correction"}, "notes": ["Charges from +2 to −6 were calculated, in a supercell of 96 atoms whose images lie 9.9 Å apart. There, at one mean-value k-point, away from Γ, VASP relaxed 74 defect structures with PBEsol, and then, with r²SCAN, the best at each charge that the defect held. A relaxation stops, often at its first step in the second functional, once it is predicted to gain under 4 meV more in the first or 8 meV in the second, and that gain is counted. One that runs out of steps may have up to 50 meV left. The size correction (after Kumagai and Oba) uses a static permittivity of 14 to 22 by axis.", "The remaining notes are on the crystal's structure and ground state.", "r²SCAN puts Cu's and Ag's filled d levels too high, so such a compound's gap is typically 0.8 to 1.5 eV too narrow, and can close."], "caution": "Some of these results are doubtful; see the notes after them.", "structure": {"cell": {"a": 9.583, "b": 11.667, "c": 4.97, "beta": 91.46}, "sites": [["Cu", "4e", 0, 0.1554, 0.25], ["In", "4e", 0, 0.6619, 0.25], ["W", "8f", 0.2412, 0.0883, 0.7474], ["O", "8f", 0.1187, 0.1877, 0.5963], ["O", "8f", 0.1292, 0.3178, 0.1024], ["O", "8f", 0.1454, 0.4474, 0.5618], ["O", "8f", 0.1419, 0.0502, 0.0563]], "relaxed_in": "r²SCAN", "starting_structure": "a measured one from the Crystallography Open Database"}, "values": {"host_band_gap_eV": 1.68, "stable_charges": null, "transition_levels": [{"charges": "0/-1", "above_valence_band_eV": null, "below_conduction_band_eV": null}, {"charges": "-1/-2", "above_valence_band_eV": null, "below_conduction_band_eV": null}, {"charges": "-2/-3", "above_valence_band_eV": null, "below_conduction_band_eV": null}, {"charges": "-3/-4", "above_valence_band_eV": null, "below_conduction_band_eV": null}, {"charges": "-4/-5", "above_valence_band_eV": 1.44, "below_conduction_band_eV": 0.24}]}, "ground_state": {"method": "r²SCAN", "program": "our DFT code", "energy_above_hull_meV_per_atom": 0, "magnetic_order": "none"}, "notes_on_the_results": {"notes": ["VASP then ran HSE06 on five of the defect's structures and on the perfect cell, with the atoms held. Those are the states that were stable in r²SCAN or might become so, and the hybrid hasn't tested any other charge. The valence-band top is the perfect cell's highest level, moved by r²SCAN's step from its k-point to the true top, and the gap of 1.7 eV is HSE06's by our DFT code. These values leave out spin–orbit coupling, which hardly changes the ground state's gap.", "As the Fermi level rises through the gap, the defect's charge seems to go from 0 to −1, then −2, then −3, then −4, then −5. (0/−1) isn't settled: at a charge of 0, a further hole may well be held like the one before it, but this method can't show by how much. (−1/−2) isn't settled: at a charge of −1, a further hole may well be held like the one before it, but this method can't show by how much. (−2/−3) isn't settled: at a charge of −2, a further hole may well be held like the one before it, but this method can't show by how much. (−3/−4) isn't settled: at a charge of −3, a further hole may well be held like the one before it, but this method can't show by how much. (−4/−5) lies 1.44 eV above the valence-band top and 0.24 eV below the conduction-band bottom. It isn't known whether the defect can turn positive.", "Counting from the valence-band top, the study from r²SCAN's energies, in the same gap, has (0/−1) not settled; (−1/−2) not settled; (−2/−3) not settled; (−3/−4) not settled; (−4/−5) at 0.58 eV; (−5/−6) at 1.64 eV. Not all of that study's levels are settled.", "At a charge of −5, with one unpaired electron and 69% of the atoms' spin on one Cu, one In atom nearby moves 3.5 Å, into the empty site, and then has 6 O at 2.04 to 2.38 Å. At a charge of −4, with two unpaired electrons and 75% of the atoms' spin on two Cu, one In atom nearby moves 3.5 Å, into the empty site, and then has 6 O at 2.04 to 2.38 Å.", "At a charge of −5, HSE06 leaves a force of 1.5 eV/Å, net of any in the perfect cell, on an atom, so that state might gain up to some tenths of an eV by relaxing.", "At a charge of −2 at least one starting structure didn't settle, or rearranged the whole cell, and is left out. At a charge of −4 or above, the vacancy's holes can bond the anions around it in many ways. So further starting structures brought those anions together, or moved one towards the empty site. The most promising new structures, if any, were also relaxed in r²SCAN, and count where it finds them clearly lower. A still lower one isn't ruled out. That near the conduction-band bottom, and at so high a charge, (−4/−5) may not lie in the gap at all, given the error of the correction for the cell's size. At a charge of −5 the correction for the cell's size is 3.0 eV. It takes the charge as a point, and hasn't been tested here at so high a charge, so what rests on that state is less sure than usual.", "These further numbers aren't settled. By HSE06's own states, at −3, −4, −5 and −6, (−3/−4) lies 3.55 eV inside the valence band. A level so far inside a band says little of the defect, since one of its two states is then far from the lowest at its charge.", "Each charge's spin was chosen at a k-point that splits degenerate levels, and in PBEsol unless another came close there, so a higher one may be the true one. At a charge of −5 and −4 it has in effect become In on W's site beside a vacancy of In. No barrier to that change was calculated, so a plain vacancy may persist, with other levels. Only the nearest neighbours are listed, so longer bonds may be left out.", "The study in r²SCAN has these doubts, which the hybrid hasn't tested. With the Fermi level at the conduction-band bottom, In on W's site and a distant vacancy of In together cost 1.7 eV less, so there this vacancy may turn into such a pair."], "on_the_method": {"known_error": "This sort of defect wasn't checked systematically, but donors' levels deeper than 0.1 eV were 0.3 eV from measured ones on average, and anion vacancies' 0.5 eV."}}, "run_times": {"this_property": ["Our DFT code, r²SCAN single point (24 atoms, 36 k-points): 14 s on 4 vCPUs (AMD EPYC).", "Our DFT code, HSE06 single point with band energies (24 atoms, 54 k-points, bands at 4 k-points): 4.3 min on 16 vCPUs (AMD EPYC).", "Our DFT code, r²SCAN single point with band energies (24 atoms, 90 k-points, bands at 4 k-points): 10 s on 16 vCPUs (AMD EPYC).", "Our DFT code, r²SCAN DFPT Γ-point phonons, permittivity and Born charges with their ground state (24 atoms, 80 k-points, further k-points of its own for the field's response): 4.9 min on 16 vCPUs (AMD EPYC).", "pydefect, finite-size charge corrections, 86 runs: 2 to 4 s each on 4 vCPUs, summing to 3.3 min.", "Its runs, timed or not, include those on the perfect crystal, and the semilocal search for the defect's structures."]}}